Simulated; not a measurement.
{"formula": "CuMnNbS4", "space_group": "Imma", "property": "Bader charges", "method": {"name": "r²SCAN, with Bader's analysis of the density", "program": "our DFT code", "known_error": "In our tests on over 100 crystals, our DFT code's and VASP's mean charges of an element differed by 0.01 e in the median, and by about 0.3 e at most, in perchlorates, where our DFT code's match a calculation with all the electrons."}, "notes": ["A Bader charge is not an oxidation state: in a salt it's usually smaller, and in an alloy it also counts how the atoms share the space.", "Our own script averages the atoms' charges, and gives any maximum of the density on a bond between two like atoms of a non-metal or metalloid to those atoms.", "Electrons between the atoms, as in an electride, count as an atom's unless the density has a maximum there.", "The remaining notes are on the crystal's structure and ground state.", "Without a U, r²SCAN can turn an insulating sulfide or selenide with moments into a metal, as r²SCAN did GaV₄S₈ in our tests, though most such metals had no gap in HSE06 either.", "r²SCAN can give a metal moments that are too large, or that the real one lacks, and can choose the wrong order."], "values": {"mean_charges_e": {"Cu": 0.63, "Mn": 1.31, "Nb": 1.95, "S": -0.97}, "mean_basin_volumes_Å3": {"Cu": 13.6, "Mn": 10.5, "Nb": 12.3, "S": 23.2}}, "structure": {"cell": {"a": 6.953, "b": 7.189, "c": 10.323}, "sites": [["Cu", "4e", 0, 0.25, 0.6187], ["Mn", "4a", 0, 0, 0], ["Nb", "4c", 0.25, 0.25, 0.25], ["S", "8h", 0, 0.0052, 0.2518], ["S", "8i", 0.2382, 0.25, 0.0104]], "relaxed_in": "r²SCAN", "starting_structure": "a calculated one from the Alexandria database"}, "ground_state": {"method": "r²SCAN", "program": "our DFT code", "energy_above_hull_meV_per_atom": 41, "magnetic_order": "antiferromagnetic"}, "run_times": {"this_property": ["Our DFT code, r²SCAN single point with Bader charges (14 atoms, 7×7×7 k-mesh, spin-polarised): 66 s on 16 vCPUs (AMD EPYC)."]}}